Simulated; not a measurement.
{"formula": "ZnGa2S4", "space_group": "P-42m", "property": "electronic permittivity and Born charges", "method": {"name": "HSE06 perturbation theory, with the ions held, on the structure from r²SCAN", "program": "dft", "known_error": "In our tests of HSE06 on 19 crystals without moments, the electronic permittivity was typically 2% from the measured one, and at worst 35% too low."}, "notes": ["The indices and the reflectance, at normal incidence, hold well below the gap and above the vibrations, and the polarisability is by Clausius and Mossotti's relation. A single permittivity is a mean over directions, and the single index and the reflectance follow from the mean electronic permittivity. The principal indices are listed lowest first, and the birefringence is their spread.", "Tensors have x along a and y in the plane of a and b, and a Born tensor is that of the atom at its site's listed position, with a row for each direction of the field.", "The structure's stability wasn't tested in HSE06.", "The remaining notes are on the crystal's structure and ground state.", "A real form can lie above another if it is made at high pressure or temperature. DFT can also misrank two forms, as r²SCAN puts rutile above anatase, and hcp Co above bcc.", "The gap in r²SCAN is typically 20 to 30% too narrow, by our tests."], "caution": "The crystal's structure or ground state is in some doubt; see the notes after the results.", "structure": {"cell": {"a": 5.191, "c": 5.387}, "sites": [["Zn", "1a", 0, 0, 0], ["Ga", "2f", 0.5, 0, 0.5], ["S", "4n", 0.2621, 0.2621, 0.2453]], "relaxed_in": "r²SCAN", "starting_structure": "a calculated one from the Materials Project"}, "values": {"electronic_permittivity": 5.31, "refractive_index": 2.3, "principal_refractive_indices": [2.287, 2.314, 2.314], "birefringence": 0.027, "reflectance_below_the_gap": 0.156, "electronic_polarisability_Å3_per_formula_unit": 20.4, "electronic_permittivity_tensor": [[5.35, 0, 0], [0, 5.35, 0], [0, 0, 5.23]], "born_charges_e": [{"site": "Zn", "mean": 2.02, "tensor": [[1.76, 0, 0], [0, 1.76, 0], [0, 0, 2.55]]}, {"site": "Ga", "mean": 2.65, "tensor": [[3.16, 0, 0], [0, 2.62, 0], [0, 0, 2.15]]}, {"site": "S", "mean": -1.83, "tensor": [[-1.88, 0.56, -0.34], [0.56, -1.88, -0.34], [-0.31, -0.31, -1.72]]}]}, "ground_state": {"method": "r²SCAN", "program": "dft", "energy_above_hull_meV_per_atom": 9, "magnetic_order": "none"}, "notes_on_the_results": {"notes": ["The remaining notes are on the crystal's structure and ground state.", "The crystal lies 9 meV per atom above another structure of this formula, one from the Materials Project in space group I-4."]}, "run_times": {"this_property": ["HSE06 single point (7 atoms, 36 k-points): 11 s on 16 vCPUs (AMD EPYC).", "HSE06 DFPT permittivity and Born charges with their ground state (7 atoms, 36 k-points, further k-points of its own for the field's response): 44 s on 16 vCPUs (AMD EPYC).", "Together these used 15 vCPU-minutes."]}}